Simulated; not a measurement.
{"formula": "TaPtAl", "space_group": "F-43m", "property": "piezoelectric response", "method": {"name": "r²SCAN, from the Berry phases and stresses of strained cells, the Born charges and the vibrations at Γ, at 0 K", "program": "dft", "known_error": "In our tests of r²SCAN on three crystals like wurtzite, d₃₃ was 2 to 20% from the measured one, and a soft crystal's coefficients, or those whose electrons' and atoms' parts largely cancel, can be much further off."}, "notes": ["The coefficients are the independent ones of one domain, in Voigt's notation, with x along a and y in the plane of a and b. e is for a held strain, and d for a free crystal. Both change sign in the inverted crystal.", "The values leave out spin–orbit coupling.", "The remaining notes are on the crystal's structure and ground state.", "In an intermetallic compound, boride, carbide or silicide of a transition metal, the gap in r²SCAN can be too wide as well as too narrow.", "With spin–orbit coupling a gap in r²SCAN is usually too narrow, so it needn't be nearer the real one than the gap without."], "structure": {"cell": {"a": 6.035}, "sites": [["Ta", "4a", 0, 0, 0], ["Pt", "4c", 0.25, 0.25, 0.25], ["Al", "4b", 0.5, 0.5, 0.5]], "relaxed_in": "r²SCAN", "starting_structure": "a calculated one from the Alexandria database"}, "values": {"largest_longitudinal_e_C_per_m2": 0.4, "largest_longitudinal_d_pC_per_N": 1.9, "largest_shear_d_pC_per_N": 3.3, "size_of_hydrostatic_d_pC_per_N": 0.0, "largest_longitudinal_g_mV_m_per_N": 8.2, "largest_thickness_coupling_k2_percent": 0.2, "largest_shear_thickness_coupling_k2_percent": 0.5, "largest_clamped_film_e31f_C_per_m2": 0.35, "largest_harvesting_figure_GPa": 0.55, "e_C_per_m2": {"e14": 0.35}, "d_pC_per_N": {"d14": 3.3}, "elastic_constants_GPa": {"C11": 279, "C12": 146, "C44": 106}}, "ground_state": {"method": "r²SCAN", "program": "dft", "energy_above_hull_meV_per_atom": 26, "magnetic_order": "none"}, "notes_on_the_results": {"notes": ["The longitudinal e is largest in size along [111], at +0.40 C/m². Of that, −0.35 comes from the electrons with the atoms held, and +0.75 from the atoms' shifts, to which the vibration at 182 cm⁻¹ (54% Ta and 45% Pt, by kinetic energy) gives +1.01.", "A plate's most nearly longitudinal thickness vibration has a coupling k² of up to 0.2%, with the plate's normal along [111]. Along it, the static permittivity with the cell held is 25.9, and the stiffness against stretching is 331 GPa. A shear thickness vibration's k² is up to 0.5%, with the normal along [110]. Its motion is along (x, y, z) = (0.00, 0.00, 1.00), with an e of 0.35 C/m² in size and a stiffness at zero field of 106 GPa. The static permittivity along that normal is 25.9.", "In a film that its substrate holds in the plane, the transverse coefficient e₃₁,f, which is the charge on its faces for a stretch in the plane, is up to 0.35 C/m² in size, with the film's normal along (x, y, z) = (0.52, 0.52, 0.67). With that normal, e₃₁,f is −0.35 C/m² for a stretch along (x, y, z) = (0.71, −0.71, 0.00), against −0.30 for one across that. Of the −0.35, +0.31 comes from the electrons with the atoms held, and −0.66 from the atoms' shifts, to which the vibration at 182 cm⁻¹ (54% Ta and 45% Pt, by kinetic energy) gives −0.90. The harvesting figure e₃₁,f²/ε is up to 0.55 GPa, with the normal along (x, y, z) = (0.52, 0.52, 0.67), where the film's relative permittivity is 25.9.", "In size, the largest longitudinal d is 1.9 pC/N, along [111]. The largest voltage coefficient g of a plate with electrodes on its faces, which is d over the free crystal's permittivity, both along its normal, is 8.2 mV m/N, along [111]. The largest shear coefficient of any cut is 3.3 pC/N in size, with the field along [001], and the shear in the plane normal to the field. The crystal isn't polar, so an equal pressure on all sides gives no polarisation."]}, "run_times": {"this_property": ["r²SCAN DFPT Γ-point phonons, permittivity and Born charges with their ground state (3 atoms, 432 k-points, 19×19×19 k-mesh for the density and further k-points of its own for the field's response): 1.9 min on 4 vCPUs (AMD EPYC).", "r²SCAN single point with Berry-phase polarisation, 3 runs (3 atoms, 11×11×11 k-mesh): 6 to 11 s each on 4 vCPUs (AMD EPYC), summing to 27 s.", "Together these used 9.3 vCPU-minutes."]}}